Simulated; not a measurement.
{"formula": "ScAu4In", "space_group": "Cmmm", "property": "band gap", "method": {"name": "HSE06, without phonons or spin–orbit coupling", "program": "dft", "known_error": "In our tests HSE06 closed several narrow gaps, of up to 0.3 eV, and an optical one of 0.75 eV. A zero can also be false where the real crystal has a lower symmetry."}, "values": {"band_gap_eV": 0.0, "band_gap_with_spin_orbit_eV": null}, "structure": {"cell": {"a": 4.999, "b": 8.9, "c": 4.986}, "sites": [["Sc", "2a", 0, 0, 0], ["Au", "4i", 0, 0.3333, 0], ["Au", "4j", 0, 0.1639, 0.5], ["In", "2c", 0.5, 0, 0.5]], "relaxed_in": "r²SCAN", "starting_structure": "a calculated one from the Alexandria database"}, "ground_state": {"method": "r²SCAN", "program": "dft", "energy_above_hull_meV_per_atom": 20, "band_gap_eV": 0.0, "band_gap_with_spin_orbit_eV": 0.0, "magnetic_order": "none"}, "notes_on_the_results": {"notes": ["HSE06 with spin–orbit coupling wasn't run, since so plain a metal would have no gap with it either."]}, "run_times": {"this_property": ["HSE06 single point with band energies (6 atoms, 162 k-points, bands at 8 k-points): 21 s on 16 vCPUs (AMD EPYC)."]}}